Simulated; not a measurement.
{"property": "XPS core-level shifts at a defect", "host": "zircon, ZrSiO₄", "formula": "ZrSiO4", "space_group": "I4_1/amd", "defect": "Y on a site of Zr", "symbol": "Y_Zr(-1)", "charge": -1, "series": ["Core-level shifts of the host's atoms around a guest on a site of Zr in zircon, ZrSiO₄"], "method": "Every value is calculated by DFT, and not measured, in the plane-wave PAW program VASP 6.6.1. The cell has 180 sites, on a lattice from r²SCAN in our DFT code, with one mean-value k-point, a cutoff of 410 eV and the PAW files O, Si_GW, Y_sv and Zr_sv. The start is the lowest state of this charge in an earlier search of many sites, shapes and spins, in r²SCAN and HSE06. Its relaxation is in the meta-GGA r²SCAN, as a closed shell. That state's bonds, charges and core levels are used to choose at most three atoms, within 5.5 Å of the defect. On that structure, r²SCAN, the screened hybrid HSE06 and the GGA PBEsol give each one's binding energy as the difference of two total energies (ΔSCF), without and with a whole core hole. Its electron leaves the cell, the valence electrons relax, and the atoms and the other core electrons are held. The hole has no spin, and there is no spin–orbit coupling. Such an energy holds a constant of the PAW file, so only its shift is given, from a reference in the same supercell. Our own code aligns each cell with the perfect one by its far atoms' core levels, and takes out the potential of a charged defect's images, as Kumagai and Oba's point charges (Phys. Rev. B 89, 195205) in the crystal's calculated static permittivity. Bader charges are from critic2, with the smooth valence density summed in the whole density's basins, so they can differ from all-electron ones. The warm-ups start from neutral atoms' density, which in a charged cell draws a harmless warning from VASP's mixer (BRMIX).", "definitions": "A positive shift is to a higher binding energy. It's that between two peaks of one sample, with one Fermi level, in the limit of few defects. A defect that moves the Fermi level also moves all the peaks together, which isn't counted. A charged defect's own potential is counted, with no screening by free carriers or by a nearby defect of the other sign. The initial-state part is from the Kohn–Sham core level in the ground state, and the screening part is the rest, which is negative where the electrons screen the hole better than at the reference. The final state is the one that an SCF with a closed shell reached, and there are no satellites, widths or intensities. Few atoms lie beside a dilute defect, so a shift doesn't show that its peak could be seen. A small v is a vacancy.", "lab_check": "This method missed its lab check, whose mark was a mean miss of 25%. On 36 shifts of a host's atom with one or two known bonds changed, r²SCAN's mean miss was 0.63 eV, or 56% of the measured shifts' mean size (59% in HSE06 and 52% in PBEsol). Of the 34 that were measured at 0.3 eV or more, it gave 33 the right sign and 1 almost no shift, but it gave the smaller shift of Si–H in silicon the wrong sign. All are lines of O, C, Si, Ge or As, so no metal's line was checked, and none was measured at a lone defect in a bulk crystal. They are of the same bond at a surface, at an interface or in a film, where its strain, screening and charge differ. Our shift was too large in 13 of the 14 where our defect was charged (mostly O–H), and too small in 15 of the 22 where it was neutral. On 6 shifts between two forms of a guest, mostly in heavily doped or implanted samples, r²SCAN's mean miss was 2.55 eV (89%), with every sign right. Most of that miss is from two shifts in SiO₂ between forms of opposite charge, which it made about 2.5 times too large.", "known_error": "In our tests in r²SCAN, a cell about twice as large moved 35 shifts at 16 charged defects by a mean 0.02 eV (1.5% of their mean size) and at most 0.08, and 12 shifts at 6 neutral ones by a mean 0.04 eV (6%) and at most 0.15, at a deep defect in silicon. A cutoff of 600 eV with harder PAW files for the light elements moved 20 shifts by a mean 0.01 eV (0.7%). Like atoms' core levels in the perfect cells differ by up to 0.04 eV, and mostly by under 0.01, so a shift of under 0.1 eV means little. Searching 61 defects again, with three times the random moves, found a lower state at 7 of their 183 stable charges (4%).", "notes": ["Y's own line isn't given, as this defect is the reference for Y's other forms in this crystal.", "In our tests on a few gas molecules, the frozen core of this PAW file for Si made Si 2p shifts about 10% larger than all-electron ΔSCF's in PySCF with bonds to F or Cl, and about 20% with bonds to O."], "lines": [{"line": "O 1s", "atom": "O5", "which": "the O whose bonds the defect changes most, or one of several such, which is on or near a site of its own, 2.2 Å from the nearest part of the defect", "neighbours_in_r²SCAN": "1 Si at 1.61 Å, 1 Zr at 2.19 Å and 1 Y at 2.23 Å", "Bader_charge_in_r²SCAN_e": -1.51, "against": "the line of O in the perfect crystal", "shift_eV": {"r²SCAN": -0.59, "HSE06": -0.61, "PBEsol": -0.57}, "agreement_between_methods": "The three methods agree on the sign. They span 0.04 eV, or 7% of their mean size.", "parts_in_r²SCAN_eV": {"initial_state": -0.72, "screening": 0.13}, "alignment_and_images_included_in_r²SCAN_eV": -0.3, "reference_sites_in_r²SCAN": [{"neighbours": "1 Si at 1.62 Å and 2 Zr at 2.13 to 2.28 Å", "Bader_charge_e": -1.48}]}, {"line": "Si 2p", "atom": "Si11", "which": "of the Si at and around the defect, the one with the largest initial-state shift, which is on or near a site of its own, 3.0 Å from the nearest part of the defect", "neighbours_in_r²SCAN": "4 O at 1.61 to 1.63 Å", "Bader_charge_in_r²SCAN_e": 3.19, "against": "the line of Si in the perfect crystal", "shift_eV": {"r²SCAN": -0.43, "HSE06": -0.44, "PBEsol": -0.41}, "agreement_between_methods": "The three methods agree on the sign. They span 0.03 eV, or 7% of their mean size.", "parts_in_r²SCAN_eV": {"initial_state": -0.44, "screening": 0.01}, "alignment_and_images_included_in_r²SCAN_eV": -0.29, "reference_sites_in_r²SCAN": [{"neighbours": "4 O at 1.62 Å", "Bader_charge_e": 3.19}]}, {"line": "Zr 3d", "atom": "Zr15", "which": "of the Zr at and around the defect, the one with the largest initial-state shift, which is on or near a site of its own, 3.6 Å from the nearest part of the defect", "neighbours_in_r²SCAN": "8 O at 2.10 to 2.34 Å", "Bader_charge_in_r²SCAN_e": 2.75, "against": "the line of Zr in the perfect crystal", "shift_eV": {"r²SCAN": -0.3, "HSE06": -0.31, "PBEsol": -0.29}, "agreement_between_methods": "The three methods agree on the sign. They span 0.02 eV, or 7% of their mean size.", "parts_in_r²SCAN_eV": {"initial_state": -0.32, "screening": 0.02}, "alignment_and_images_included_in_r²SCAN_eV": -0.29, "reference_sites_in_r²SCAN": [{"neighbours": "8 O at 2.13 to 2.28 Å", "Bader_charge_e": 2.75}]}], "structure_in_r²SCAN": {"shape": "One Y lies on an 8-fold site of Zr, with 8 O at 2.23 to 2.38 Å.", "largest_force_eV_per_Å": 0.01, "triplet_above_the_closed_shell_at_this_structure_and_k_point_eV": 5.35, "nearest_and_most_shifted_atoms": {"columns": "atom, x, y and z (Å from the defect's middle), Bader charge (e), and initial-state shift (eV; O 1s, Si 2p and Zr 3d) from its own site in the perfect crystal, or for one of the defect's own atoms from its reference", "rows": ["Y1 0.000 0.000 0.000 +2.30 –", "O2 -2.193 0.002 -0.400 -1.51 -0.72", "O3 2.193 -0.002 -0.400 -1.51 -0.72", "O4 -0.002 -2.193 0.401 -1.50 -0.72", "O5 0.002 2.193 0.401 -1.51 -0.72", "O6 -1.264 0.000 2.017 -1.51 -0.61", "O7 -0.001 1.264 -2.017 -1.51 -0.61", "O8 1.265 0.001 2.017 -1.51 -0.61", "O9 0.000 -1.264 -2.017 -1.51 -0.61", "Si10 0.000 0.000 3.019 +3.19 -0.43", "Si11 0.000 0.000 -3.020 +3.19 -0.44", "Zr12 0.000 -3.301 -1.493 +2.75 -0.32", "Zr13 -3.301 0.000 1.493 +2.75 -0.32", "Zr14 0.001 3.302 -1.493 +2.75 -0.32", "Zr15 3.302 0.000 1.494 +2.75 -0.32", "Si16 3.365 -0.001 -1.497 +3.18 -0.40"]}, "primitive_cell_Å": ["3.3114 3.3114 2.9940", "-3.3114 -3.3114 2.9940", "3.3114 -3.3114 -2.9940"], "supercell_matrix": [[-3, -2, -2], [2, 0, -1], [0, -1, 2]], "nearest_image_Å": 13.8}, "run_times": ["r²SCAN relaxation in VASP, with core levels and a triplet's single point (180 atoms): 1,241 s on 16 vCPUs (Intel Xeon).", "r²SCAN relaxation of the perfect cell in VASP, with core levels (180 atoms): 726 s on 16 vCPUs (AMD EPYC).", "r²SCAN single point in VASP, and its Bader charges in critic2, 2 runs (180 atoms): 317 to 495 s each on 16 vCPUs (AMD EPYC, Intel Xeon).", "r²SCAN single points without a core hole and with each, in VASP, from a semilocal warm-up, 4 runs (180 atoms): 454 to 1,319 s each on 16 vCPUs (AMD EPYC).", "HSE06 single point without a core hole, in VASP, from a semilocal warm-up, 2 runs (180 atoms): 1,585 to 2,620 s each on 16 vCPUs (AMD EPYC, Intel Xeon).", "HSE06 single point with a core hole, in VASP, from a semilocal warm-up, 6 runs (180 atoms): 1,510 to 2,271 s each on 16 vCPUs (AMD EPYC, Intel Xeon).", "PBEsol single points without a core hole and with each, in VASP, from a semilocal warm-up, 4 runs (180 atoms): 409 to 476 s each on 16 vCPUs (AMD EPYC).", "PBEsol single point without a core hole, in VASP, from a semilocal warm-up (180 atoms): 254 s on 16 vCPUs (AMD EPYC)."]}